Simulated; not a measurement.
{"formula": "Mg5RhAg4", "space_group": "P4/mmm", "property": "electric field gradients and quadrupole couplings", "method": {"name": "r²SCAN", "program": "dft", "known_error": "In our tests on 74 crystals, 83 quadrupole couplings of various elements lay typically 10% from the measured ones, and within 25% four times in five, though small ones can be far off."}, "notes": ["The gradients are for atoms at rest. Vzz is the tensor's principal value of largest size. A coupling is the size of eQVzz/h, for the isotope's tabulated quadrupole moment Q (Stone, IAEA, INDC(NDS)-0833, 2021). A site's number counts its element's sites in the structure's order."], "caution": "Some of these results are doubtful; see the notes after them.", "structure": {"cell": {"a": 3.222, "c": 16.672}, "sites": [["Mg", "1a", 0, 0, 0], ["Mg", "2g", 0, 0, 0.2057], ["Mg", "2g", 0, 0, 0.4138], ["Rh", "1d", 0.5, 0.5, 0.5], ["Ag", "2h", 0.5, 0.5, 0.1026], ["Ag", "2h", 0.5, 0.5, 0.3097]], "relaxed_in": "r²SCAN", "starting_structure": "a calculated one from the Alexandria database"}, "values": {"sites": {"Mg1": {"Vzz_1e21_V_per_m2": 0.03}, "Mg2": {"Vzz_1e21_V_per_m2": 0.0}, "Mg3": {"Vzz_1e21_V_per_m2": 0.28, "asymmetry": 0.0, "Vzz_axis": "along c (towards a neighbouring Mg)", "isotope": "25Mg", "quadrupole_coupling_size_MHz": 1.34, "highest_NQR_line_MHz": 0.403}, "Rh": {"Vzz_1e21_V_per_m2": 2.42, "asymmetry": 0.0}, "Ag1": {"Vzz_1e21_V_per_m2": 1.46, "asymmetry": 0.0}, "Ag2": {"Vzz_1e21_V_per_m2": -2.65, "asymmetry": 0.0}}}, "ground_state": {"method": "r²SCAN", "program": "dft", "energy_above_hull_meV_per_atom": 4, "magnetic_order": "none"}, "notes_on_the_results": {"notes": ["At Mg1, a coarser mesh of k-points changes the gradient by 43%.", "At Mg2, Vzz is under 0.005 in size, and is counted as zero.", "At Rh, Ag1 and Ag2, a coarser mesh of k-points may change the gradient by up to a quarter, or by 0.04 × 10²¹ V/m² where it is small.", "At Mg1 the asymmetry comes out as 0.00, with Vzz along c, and 25Mg's coupling and highest NQR line as 0.131 and 0.039 MHz. Only Vzz is given as a value, and it shows only that the gradient is near zero, since in a metal so small a one may be mostly the k-mesh's noise."]}, "run_times": {"this_property": ["r²SCAN single point with electric field gradients, 2 runs (10 atoms): 9 s (1,176 k-points) and 10 s (2,352 k-points) on 16 vCPUs (AMD EPYC)."]}}